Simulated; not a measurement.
{"material": "monolayer MoSi₂N₄ on Au(110)", "family": "contacts to monolayer semiconductors", "design": {"channel": "MoSi2N4", "contact": "Au", "face": "(110)"}, "system": "monolayer MoSi₂N₄ on Au(110)", "channel": "MoSi₂N₄", "contact": "Au", "contact_structure": "fcc", "contact_face": "(110)", "method": "One unstrained sheet on a slab of the contact, relaxed in r²SCAN+rVV10 by our DFT code, with 0.1 eV of Gaussian smearing, from a structure that the learned potential PET-MAD had chosen and relaxed. The free sheet's HSE06 band edges, with spin–orbit shifts from r²SCAN in VASP, are placed by the electrostatic potential at the sheet's innermost atoms. The values are the cells' weighted mean.", "check_against_measurements": {"summary": "Against published spectra of 18 monolayers on clean conductors (such as those of Bruix et al.), hole barriers were 0.20 eV off (root mean square, and 0.64 at worst), and the change from one channel to another 0.13 eV off, while three monolayer transistors' electron barriers (Xing et al. and Liu et al.) were 0.16 to 0.63 eV under the calculated ones. The change from one contact to another is much less sure: in those spectra it was 0.23 eV off, no better than predicting no change (0.20), and in devices, mostly of thicker flakes that were calculated as one sheet, it was 0.34 eV off against 0.42, a gain that rests on one laboratory's series, with only 5 of 14 large calculated changes measured at half their size or more. One more measured contact gave no result, as its relaxation didn't settle. A later comparison, with one spectrum each of MoSSe, WSSe, PtTe₂, phosphorene, arsenene and PbI₂ (such as that of Sakano et al.), was worse: their hole barriers were 0.38 eV off (0.73 for phosphorene), and a change of channel 0.41 eV, against 0.73 for predicting none. Beyond those, only the dichalcogenides of Mo and W, PtSe₂, InSe and GaSe were compared. The other properties, the metallic compounds and most of the other contacts weren't.", "properties": {"electron barrier": {"bar": "missed, with an error of 0.23 eV in a change of contact in spectra, against 0.20 for predicting no change, though it met the bar in devices and, over all the spectra, for a change of channel", "least_change_taken_as_resolved": "0.45 eV"}, "hole barrier": {"bar": "missed, with an error of 0.23 eV in a change of contact in spectra, against 0.20 for predicting no change, though it met the bar in devices and, over all the spectra, for a change of channel", "least_change_taken_as_resolved": "0.45 eV"}}, "failed": {"a barrier's change between two contacts, against spectra": "an error in a change of 0.23 eV, against a bar of 0.40 and 0.20 for predicting no change, though it beat that against devices"}}, "limits": "This is an ideal, clean and static contact to an undoped sheet, unlike a metal that is evaporated straight onto one. The free sheet's edges are moved rigidly, which leaves out the contact's screening of the gap and the mixing of their states. Barriers read from transistors can be far lower. Only pure Fe, Co and Ni have spin, and no charge density wave is looked for. The sheet can shift one thin slab's work function by up to about 0.3 eV.", "definitions": "The electron barrier is the sheet's conduction edge less the Fermi level, and the hole barrier the Fermi level less its valence edge. The spacing is between the two facing planes of atoms. The work of separation parts the two without letting either relax.", "free_sheet": {"structure": "MoSi₂N₄ type (α₁)", "lattice_A": [2.889, 2.889], "ionisation_energy_eV": 5.873, "electron_affinity_eV": 3.496}, "values": {"electron_barrier_eV": 0.695, "hole_barrier_eV": 1.682, "work_function_of_slab_underside_eV": 5.037, "vacuum_level_change_on_adding_sheet_eV": -0.845, "rigid_work_of_separation_J_per_m2": 0.472, "spacing_between_outer_planes_A": 2.92}, "cells": [{"contact_thickness": "6 planes", "contact_strains": [0.0172, -0.0034], "area_A2": 72.3, "weight": 0.5, "values": {"electron_barrier_eV": 0.678, "hole_barrier_eV": 1.699, "work_function_of_slab_underside_eV": 4.99, "vacuum_level_change_on_adding_sheet_eV": -0.816, "rigid_work_of_separation_J_per_m2": 0.464, "spacing_between_outer_planes_A": 2.927}, "largest_force_eV_per_A": 0.014, "structure_from_learned_potential": {"cell_A": [[0.0, 5.004, 0.0], [-14.446, 0.0, 0.0], [0.0, 0.0, 30.967]], "symbols": ["Mo", "N", "Si", "N", "N", "Si", "N", "Mo", "N", "Si", "N", "N", "Si", "N", "Mo", "N", "Si", "N", "N", "Si", "N", "Mo", "N", "Si", "N", "N", "Si", "N", "Mo", "N", "Si", "N", "N", "Si", "N", "Mo", "N", "Si", "N", "N", "Si", "N", "Mo", "N", "Si", "N", "N", "Si", "N", "Mo", "N", "Si", "N", "N", "Si", "N", "Mo", "N", "Si", "N", "N", "Si", "N", "Mo", "N", "Si", "N", "N", "Si", "N", "Au", "Au", "Au", "Au", "Au", "Au", "Au", "Au", "Au", "Au", "Au", "Au", "Au", "Au", "Au", "Au", "Au", "Au", "Au", "Au", "Au", "Au", "Au", "Au", "Au", "Au", "Au", "Au", "Au", "Au", "Au", "Au", "Au", "Au", "Au", "Au"], "positions_A": [[-17.665, 1.495, 20.463], [-17.666, 3.164, 21.723], [-17.666, 3.163, 23.458], [-16.221, 2.33, 23.963], [-17.669, 3.163, 19.199], [-17.664, 3.166, 17.469], [-16.219, 2.333, 16.969], [-19.11, 3.997, 20.464], [-19.11, 5.666, 21.724], [-19.11, 5.666, 23.46], [-17.665, 4.832, 23.964], [-19.112, 5.667, 19.202], [-19.11, 5.663, 17.472], [-17.664, 4.832, 16.973], [-14.776, 1.497, 20.463], [-14.778, 3.165, 21.723], [-14.777, 3.164, 23.459], [-13.332, 2.331, 23.965], [-14.777, 3.168, 19.199], [-14.773, 3.165, 17.469], [-13.326, 2.334, 16.976], [-16.222, 3.998, 20.462], [-16.222, 5.667, 21.723], [-16.221, 5.666, 23.458], [-14.776, 4.832, 23.964], [-16.219, 5.668, 19.199], [-16.221, 5.668, 17.469], [-14.772, 4.836, 16.963], [-11.888, 1.496, 20.467], [-11.889, 3.166, 21.727], [-11.888, 3.164, 23.462], [-10.442, 2.331, 23.967], [-11.887, 3.166, 19.207], [-11.884, 3.168, 17.477], [-10.441, 2.33, 16.982], [-13.332, 3.999, 20.465], [-13.334, 5.668, 21.725], [-13.332, 5.667, 23.46], [-11.888, 4.833, 23.966], [-13.335, 5.668, 19.202], [-13.324, 5.67, 17.472], [-11.883, 4.834, 16.983], [-8.997, 1.496, 20.469], [-8.998, 3.165, 21.728], [-8.998, 3.164, 23.463], [-7.552, 2.331, 23.966], [-8.999, 3.165, 19.208], [-8.995, 3.164, 17.477], [-7.554, 2.329, 16.985], [-10.442, 3.998, 20.469], [-10.444, 5.668, 21.728], [-10.443, 5.667, 23.462], [-8.997, 4.833, 23.967], [-10.442, 5.669, 19.209], [-10.442, 5.666, 17.48], [-8.999, 4.832, 16.983], [-6.108, 1.495, 20.466], [-6.108, 3.164, 21.726], [-6.108, 3.164, 23.461], [-4.663, 2.33, 23.964], [-6.106, 3.165, 19.205], [-6.113, 3.162, 17.476], [-4.666, 2.327, 16.968], [-7.553, 3.998, 20.467], [-7.553, 5.667, 21.727], [-7.553, 5.667, 23.462], [-6.108, 4.833, 23.965], [-7.554, 5.666, 19.207], [-7.555, 5.668, 17.478], [-6.111, 4.83, 16.978], [-2.407, 3.335, 14.105], [-0.013, -0.013, 14.127], [-4.808, 1.687, 14.111], [-9.623, 3.342, 14.097], [-7.211, 0.024, 14.106], [-12.046, 1.658, 14.11], [-2.407, 0.833, 12.831], [-14.447, 2.492, 12.833], [-4.81, 4.187, 12.834], [-9.633, 0.837, 12.843], [-7.218, 2.517, 12.83], [-12.049, 4.165, 12.842], [-2.408, 3.336, 11.257], [-14.446, 0.0, 11.257], [-4.816, 1.668, 11.257], [-9.631, 3.336, 11.257], [-7.223, 0.0, 11.257], [-12.039, 1.668, 11.257], [-2.408, 0.834, 9.852], [-14.446, 2.502, 9.852], [-4.816, 4.17, 9.852], [-9.631, 0.834, 9.852], [-7.223, 2.502, 9.852], [-12.039, 4.17, 9.852], [-2.408, 3.336, 8.254], [-14.446, 0.0, 8.254], [-4.816, 1.668, 8.254], [-9.631, 3.336, 8.254], [-7.223, 0.0, 8.254], [-12.039, 1.668, 8.254], [-2.408, 0.834, 7.0], [-14.446, 2.502, 7.0], [-4.816, 4.17, 7.0], [-9.631, 0.834, 7.0], [-7.223, 2.502, 7.0], [-12.039, 4.17, 7.0]]}, "structure_after_dft": {"cell_A": [[0.0, 5.004, 0.0], [-14.446, 0.0, 0.0], [0.0, 0.0, 30.967]], "symbols": ["Mo", "N", "Si", "N", "N", "Si", "N", "Mo", "N", "Si", "N", "N", "Si", "N", "Mo", "N", "Si", "N", "N", "Si", "N", "Mo", "N", "Si", "N", "N", "Si", "N", "Mo", "N", "Si", "N", "N", "Si", "N", "Mo", "N", "Si", "N", "N", "Si", "N", "Mo", "N", "Si", "N", "N", "Si", "N", "Mo", "N", "Si", "N", "N", "Si", "N", "Mo", "N", "Si", "N", "N", "Si", "N", "Mo", "N", "Si", "N", "N", "Si", "N", "Au", "Au", "Au", "Au", "Au", "Au", "Au", "Au", "Au", "Au", "Au", "Au", "Au", "Au", "Au", "Au", "Au", "Au", "Au", "Au", "Au", "Au", "Au", "Au", "Au", "Au", "Au", "Au", "Au", "Au", "Au", "Au", "Au", "Au", "Au", "Au"], "positions_A": [[-17.673, 1.486, 20.452], [-17.672, 3.154, 21.697], [-17.672, 3.155, 23.432], [-16.228, 2.32, 23.928], [-17.674, 3.154, 19.205], [-17.673, 3.156, 17.471], [-16.227, 2.322, 16.98], [-19.117, 3.988, 20.453], [-19.116, 5.657, 21.698], [-19.117, 5.657, 23.433], [-17.672, 4.823, 23.928], [-19.119, 5.656, 19.208], [-19.119, 5.652, 17.474], [-17.673, 4.823, 16.982], [-14.784, 1.487, 20.452], [-14.785, 3.156, 21.697], [-14.784, 3.155, 23.432], [-13.34, 2.321, 23.93], [-14.783, 3.157, 19.206], [-14.782, 3.153, 17.473], [-13.336, 2.323, 16.986], [-16.229, 3.989, 20.451], [-16.228, 5.657, 21.696], [-16.228, 5.657, 23.431], [-14.784, 4.823, 23.929], [-16.227, 5.657, 19.205], [-16.231, 5.658, 17.471], [-14.781, 4.825, 16.979], [-11.895, 1.487, 20.456], [-11.895, 3.156, 21.701], [-11.895, 3.156, 23.435], [-10.45, 2.322, 23.933], [-11.894, 3.156, 19.212], [-11.893, 3.158, 17.478], [-10.449, 2.32, 16.995], [-13.339, 3.99, 20.454], [-13.34, 5.658, 21.699], [-13.339, 5.658, 23.434], [-11.895, 4.824, 23.932], [-13.339, 5.658, 19.209], [-13.333, 5.66, 17.475], [-11.892, 4.824, 16.988], [-9.005, 1.487, 20.458], [-9.005, 3.156, 21.702], [-9.005, 3.156, 23.437], [-7.56, 2.322, 23.932], [-9.005, 3.154, 19.214], [-9.003, 3.154, 17.479], [-7.562, 2.32, 16.99], [-10.45, 3.989, 20.458], [-10.45, 5.658, 21.702], [-10.45, 5.658, 23.436], [-9.005, 4.824, 23.933], [-10.45, 5.658, 19.214], [-10.45, 5.656, 17.481], [-9.007, 4.823, 16.995], [-6.116, 1.486, 20.456], [-6.114, 3.155, 21.7], [-6.115, 3.155, 23.434], [-4.67, 2.321, 23.929], [-6.116, 3.154, 19.211], [-6.121, 3.152, 17.478], [-4.675, 2.318, 16.983], [-7.56, 3.989, 20.457], [-7.559, 5.657, 21.702], [-7.56, 5.658, 23.436], [-6.115, 4.823, 23.931], [-7.561, 5.657, 19.212], [-7.563, 5.658, 17.478], [-6.119, 4.819, 16.989], [-2.41, 3.328, 14.059], [-0.007, -0.01, 14.068], [-4.812, 1.685, 14.064], [-9.63, 3.334, 14.053], [-7.218, 0.002, 14.058], [-12.05, 1.66, 14.052], [-2.41, 0.827, 12.822], [-14.453, 2.494, 12.82], [-4.812, 4.185, 12.823], [-9.632, 0.831, 12.828], [-7.221, 2.503, 12.823], [-12.045, 4.165, 12.824], [-2.408, 3.336, 11.236], [-14.446, 0.0, 11.236], [-4.816, 1.668, 11.236], [-9.631, 3.336, 11.236], [-7.223, 0.0, 11.236], [-12.039, 1.668, 11.236], [-2.408, 0.834, 9.904], [-14.446, 2.502, 9.904], [-4.816, 4.17, 9.904], [-9.631, 0.834, 9.904], [-7.223, 2.502, 9.904], [-12.039, 4.17, 9.904], [-2.408, 3.336, 8.314], [-14.446, 0.0, 8.314], [-4.816, 1.668, 8.314], [-9.631, 3.336, 8.314], [-7.223, 0.0, 8.314], [-12.039, 1.668, 8.314], [-2.408, 0.834, 7.077], [-14.446, 2.502, 7.077], [-4.816, 4.17, 7.077], [-9.631, 0.834, 7.077], [-7.223, 2.502, 7.077], [-12.039, 4.17, 7.077]]}}, {"contact_thickness": "7 planes", "contact_strains": [0.0172, -0.0034], "area_A2": 72.3, "weight": 0.5, "values": {"electron_barrier_eV": 0.712, "hole_barrier_eV": 1.665, "work_function_of_slab_underside_eV": 5.084, "vacuum_level_change_on_adding_sheet_eV": -0.874, "rigid_work_of_separation_J_per_m2": 0.48, "spacing_between_outer_planes_A": 2.912}, "largest_force_eV_per_A": 0.014, "structure_from_learned_potential": {"cell_A": [[0.0, 5.004, 0.0], [-14.446, 0.0, 0.0], [0.0, 0.0, 32.388]], "symbols": ["Mo", "N", "Si", "N", "N", "Si", "N", "Mo", "N", "Si", "N", "N", "Si", "N", "Mo", "N", "Si", "N", "N", "Si", "N", "Mo", "N", "Si", "N", "N", "Si", "N", "Mo", "N", "Si", "N", "N", "Si", "N", "Mo", "N", "Si", "N", "N", "Si", "N", "Mo", "N", "Si", "N", "N", "Si", "N", "Mo", "N", "Si", "N", "N", "Si", "N", "Mo", "N", "Si", "N", "N", "Si", "N", "Mo", "N", "Si", "N", "N", "Si", "N", "Au", "Au", "Au", "Au", "Au", "Au", "Au", "Au", "Au", "Au", "Au", "Au", "Au", "Au", "Au", "Au", "Au", "Au", "Au", "Au", "Au", "Au", "Au", "Au", "Au", "Au", "Au", "Au", "Au", "Au", "Au", "Au", "Au", "Au", "Au", "Au", "Au", "Au", "Au", "Au", "Au", "Au"], "positions_A": [[-17.668, 1.499, 21.882], [-17.668, 3.168, 23.143], [-17.668, 3.167, 24.879], [-16.223, 2.334, 25.384], [-17.672, 3.166, 20.618], [-17.667, 3.169, 18.889], [-16.221, 2.338, 18.386], [-19.112, 4.001, 21.884], [-19.112, 5.67, 23.144], [-19.112, 5.67, 24.88], [-17.667, 4.836, 25.384], [-19.115, 5.671, 20.621], [-19.112, 5.666, 18.893], [-17.666, 4.836, 18.392], [-14.779, 1.501, 21.883], [-14.781, 3.169, 23.143], [-14.779, 3.168, 24.879], [-13.335, 2.335, 25.385], [-14.779, 3.173, 20.617], [-14.775, 3.17, 18.889], [-13.328, 2.338, 18.395], [-16.224, 4.002, 21.881], [-16.224, 5.671, 23.142], [-16.224, 5.67, 24.878], [-14.779, 4.836, 25.384], [-16.221, 5.672, 20.617], [-16.224, 5.673, 18.889], [-14.773, 4.841, 18.378], [-11.89, 1.501, 21.888], [-11.892, 3.17, 23.148], [-11.89, 3.168, 24.882], [-10.445, 2.335, 25.388], [-11.889, 3.171, 20.627], [-11.886, 3.172, 18.899], [-10.443, 2.335, 18.402], [-13.335, 4.003, 21.885], [-13.336, 5.672, 23.145], [-13.335, 5.67, 24.881], [-11.89, 4.837, 25.387], [-13.338, 5.672, 20.622], [-13.326, 5.675, 18.893], [-11.885, 4.839, 18.403], [-9.0, 1.5, 21.89], [-9.0, 3.169, 23.149], [-9.0, 3.168, 24.884], [-7.554, 2.335, 25.388], [-9.002, 3.17, 20.628], [-8.997, 3.168, 18.899], [-7.557, 2.333, 18.405], [-10.444, 4.002, 21.89], [-10.446, 5.672, 23.149], [-10.445, 5.671, 24.884], [-9.0, 4.837, 25.388], [-10.443, 5.674, 20.629], [-10.444, 5.67, 18.902], [-9.002, 4.836, 18.402], [-6.11, 1.499, 21.887], [-6.11, 3.168, 23.146], [-6.11, 3.168, 24.881], [-4.665, 2.334, 25.385], [-6.108, 3.168, 20.624], [-6.116, 3.165, 18.896], [-4.669, 2.33, 18.386], [-7.555, 4.002, 21.888], [-7.555, 5.671, 23.148], [-7.555, 5.67, 24.883], [-6.11, 4.837, 25.386], [-7.556, 5.67, 20.627], [-7.558, 5.672, 18.899], [-6.114, 4.833, 18.396], [-2.406, 3.328, 15.557], [-0.015, -0.018, 15.58], [-4.806, 1.689, 15.564], [-9.623, 3.336, 15.55], [-7.208, 0.022, 15.558], [-12.045, 1.651, 15.56], [-2.407, 0.829, 14.284], [-14.447, 2.488, 14.285], [-4.809, 4.187, 14.288], [-9.631, 0.832, 14.297], [-7.218, 2.515, 14.284], [-12.049, 4.16, 14.296], [-2.408, 3.336, 12.732], [-14.446, 0.0, 12.732], [-4.816, 1.668, 12.732], [-9.631, 3.336, 12.732], [-7.223, 0.0, 12.732], [-12.039, 1.668, 12.732], [-2.408, 0.834, 11.262], [-14.446, 2.502, 11.262], [-4.816, 4.17, 11.262], [-9.631, 0.834, 11.262], [-7.223, 2.502, 11.262], [-12.039, 4.17, 11.262], [-2.408, 3.336, 9.842], [-14.446, 0.0, 9.842], [-4.816, 1.668, 9.842], [-9.631, 3.336, 9.842], [-7.223, 0.0, 9.842], [-12.039, 1.668, 9.842], [-2.408, 0.834, 8.237], [-14.446, 2.502, 8.237], [-4.816, 4.17, 8.237], [-9.631, 0.834, 8.237], [-7.223, 2.502, 8.237], [-12.039, 4.17, 8.237], [-2.408, 3.336, 7.0], [-14.446, 0.0, 7.0], [-4.816, 1.668, 7.0], [-9.631, 3.336, 7.0], [-7.223, 0.0, 7.0], [-12.039, 1.668, 7.0]]}, "structure_after_dft": {"cell_A": [[0.0, 5.004, 0.0], [-14.446, 0.0, 0.0], [0.0, 0.0, 32.388]], "symbols": ["Mo", "N", "Si", "N", "N", "Si", "N", "Mo", "N", "Si", "N", "N", "Si", "N", "Mo", "N", "Si", "N", "N", "Si", "N", "Mo", "N", "Si", "N", "N", "Si", "N", "Mo", "N", "Si", "N", "N", "Si", "N", "Mo", "N", "Si", "N", "N", "Si", "N", "Mo", "N", "Si", "N", "N", "Si", "N", "Mo", "N", "Si", "N", "N", "Si", "N", "Mo", "N", "Si", "N", "N", "Si", "N", "Mo", "N", "Si", "N", "N", "Si", "N", "Au", "Au", "Au", "Au", "Au", "Au", "Au", "Au", "Au", "Au", "Au", "Au", "Au", "Au", "Au", "Au", "Au", "Au", "Au", "Au", "Au", "Au", "Au", "Au", "Au", "Au", "Au", "Au", "Au", "Au", "Au", "Au", "Au", "Au", "Au", "Au", "Au", "Au", "Au", "Au", "Au", "Au"], "positions_A": [[-17.676, 1.49, 21.873], [-17.675, 3.158, 23.118], [-17.675, 3.159, 24.853], [-16.231, 2.324, 25.349], [-17.677, 3.158, 20.626], [-17.676, 3.16, 18.892], [-16.23, 2.326, 18.401], [-19.12, 3.992, 21.875], [-19.119, 5.661, 23.12], [-19.12, 5.661, 24.854], [-17.675, 4.826, 25.349], [-19.122, 5.66, 20.629], [-19.122, 5.656, 18.896], [-17.676, 4.827, 18.404], [-14.786, 1.492, 21.874], [-14.788, 3.16, 23.119], [-14.787, 3.159, 24.853], [-13.343, 2.325, 25.352], [-14.786, 3.161, 20.627], [-14.784, 3.157, 18.894], [-13.339, 2.327, 18.408], [-16.231, 3.993, 21.872], [-16.231, 5.661, 23.117], [-16.231, 5.661, 24.852], [-14.787, 4.827, 25.35], [-16.23, 5.661, 20.626], [-16.234, 5.662, 18.892], [-14.784, 4.829, 18.4], [-11.898, 1.491, 21.879], [-11.898, 3.16, 23.123], [-11.898, 3.16, 24.857], [-10.453, 2.326, 25.355], [-11.896, 3.16, 20.635], [-11.896, 3.162, 18.901], [-10.452, 2.324, 18.418], [-13.342, 3.994, 21.876], [-13.343, 5.662, 23.121], [-13.342, 5.662, 24.855], [-11.898, 4.828, 25.354], [-13.342, 5.662, 20.63], [-13.336, 5.664, 18.897], [-11.895, 4.828, 18.411], [-9.008, 1.491, 21.881], [-9.007, 3.16, 23.125], [-9.008, 3.16, 24.859], [-7.562, 2.326, 25.354], [-9.008, 3.159, 20.637], [-9.006, 3.158, 18.902], [-7.565, 2.323, 18.413], [-10.452, 3.993, 21.88], [-10.453, 5.662, 23.125], [-10.453, 5.662, 24.859], [-9.008, 4.828, 25.355], [-10.452, 5.662, 20.637], [-10.453, 5.66, 18.903], [-9.01, 4.827, 18.418], [-6.118, 1.49, 21.878], [-6.117, 3.159, 23.122], [-6.118, 3.159, 24.856], [-4.673, 2.325, 25.351], [-6.118, 3.158, 20.633], [-6.124, 3.156, 18.9], [-4.678, 2.322, 18.404], [-7.563, 3.993, 21.88], [-7.562, 5.661, 23.124], [-7.563, 5.662, 24.858], [-6.117, 4.827, 25.353], [-7.564, 5.66, 20.635], [-7.566, 5.662, 18.9], [-6.122, 4.823, 18.411], [-2.406, 3.329, 15.497], [-0.006, -0.011, 15.505], [-4.811, 1.688, 15.502], [-9.629, 3.333, 15.49], [-7.214, 0.005, 15.495], [-12.05, 1.66, 15.49], [-2.409, 0.829, 14.247], [-14.451, 2.494, 14.243], [-4.809, 4.185, 14.247], [-9.63, 0.831, 14.254], [-7.22, 2.505, 14.247], [-12.043, 4.166, 14.249], [-2.408, 3.336, 12.697], [-14.446, 0.0, 12.697], [-4.816, 1.668, 12.697], [-9.631, 3.336, 12.697], [-7.223, 0.0, 12.697], [-12.039, 1.668, 12.697], [-2.408, 0.834, 11.276], [-14.446, 2.502, 11.276], [-4.816, 4.17, 11.276], [-9.631, 0.834, 11.276], [-7.223, 2.502, 11.276], [-12.039, 4.17, 11.276], [-2.408, 3.336, 9.867], [-14.446, 0.0, 9.867], [-4.816, 1.668, 9.867], [-9.631, 3.336, 9.867], [-7.223, 0.0, 9.867], [-12.039, 1.668, 9.867], [-2.408, 0.834, 8.307], [-14.446, 2.502, 8.307], [-4.816, 4.17, 8.307], [-9.631, 0.834, 8.307], [-7.223, 2.502, 8.307], [-12.039, 4.17, 8.307], [-2.408, 3.336, 7.06], [-14.446, 0.0, 7.06], [-4.816, 1.668, 7.06], [-9.631, 3.336, 7.06], [-7.223, 0.0, 7.06], [-12.039, 1.668, 7.06]]}}], "run_times": ["starting structure from the learned potential PET-MAD, 2 runs (106 to 112 atoms): 54 to 62 s each on 16 vCPUs (AMD EPYC).", "r²SCAN+rVV10 relaxation in our DFT code, 2 runs (106 to 112 atoms): 388 to 507 s each on 60 vCPUs (AMD EPYC).", "r²SCAN+rVV10 single point in our DFT code, 2 runs (106 to 112 atoms): 176 to 193 s each on 60 vCPUs (AMD EPYC).", "r²SCAN+rVV10 single points on the whole and its two parts in our DFT code, 2 runs (106 to 112 atoms): 121 to 144 s each on 60 vCPUs (AMD EPYC)."]}